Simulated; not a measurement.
{"formula": "ScPO4·2H2O", "space_group": "P2_1/c", "property": "band gap", "method": {"name": "HSE06, without phonons or spin–orbit coupling, but for the values that name the coupling", "program": "dft"}, "values": {"band_gap_eV": 7.11, "gap_type": "direct", "valence_top_at": "Γ", "conduction_bottom_at": "Γ", "least_direct_gap_eV": 7.11, "band_gap_with_spin_orbit_eV": 7.11}, "structure": {"cell": {"a": 5.423, "b": 10.295, "c": 10.239, "beta": 119.6}, "sites": [["Sc", "4e", 0.1201, 0.1733, 0.2047], ["H", "4e", 0.0959, 0.0435, 0.7543], ["H", "4e", 0.3607, 0.1616, 0.5248], ["H", "4e", 0.3599, 0.5454, 0.2899], ["H", "4e", 0.412, 0.6897, 0.0226], ["P", "4e", 0.269, 0.6457, 0.6792], ["O", "4e", 0.0783, 0.6777, 0.747], ["O", "4e", 0.1454, 0.7046, 0.5212], ["O", "4e", 0.1601, 0.5475, 0.2639], ["O", "4e", 0.2935, 0.497, 0.6735], ["O", "4e", 0.4023, 0.1495, 0.4432], ["O", "4e", 0.4347, 0.2046, 0.7188]], "relaxed_in": "r²SCAN", "starting_structure": "a measured one from the Crystallography Open Database"}, "ground_state": {"method": "r²SCAN", "program": "dft", "energy_above_hull_meV_per_atom": 3, "band_gap_eV": 5.6, "magnetic_order": "none"}, "notes_on_the_results": {"notes": ["Spin–orbit coupling doesn't change the gap in r²SCAN on this structure, and so is taken not to change HSE06's."], "on_the_method": {"known_error": "In our tests on 19 crystals other than halides to which it gave over 6 eV, HSE06 missed the measured gap, mostly an edge of absorption, by 0.65 eV on average, and was usually too narrow."}}, "run_times": {"this_property": ["HSE06 single point with band energies (48 atoms, 12 k-points, bands at 6 k-points): 49 s on 16 vCPUs (AMD EPYC).", "r²SCAN+SOC single point with band energies (48 atoms, 24 k-points, with a search for the band edges over many further k-points): 39 s on 16 vCPUs (AMD EPYC).", "Together these used 23 vCPU-minutes.", "Of these, the runs added for a study of the band edges with spin–orbit coupling (methods run: r²SCAN+SOC) used 10 vCPU-minutes.", "A calculation may also rest on runs that weren't added for it."]}}